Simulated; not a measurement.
{"formula": "RbBr", "space_group": "Fm-3m", "property": "the elastic constants, and the bulk, shear and Young's moduli", "method": {"name": "small strains, starting from the crystal as relaxed in MS2", "program": "VASP 6.6.1", "run_in": "MS2", "as_run": ["VASP strained the relaxed crystal, in MS2."], "in_general": "The cell is strained slightly along each independent direction, its atoms are relaxed, and the elastic constants are read from the stresses, in the ground state's own method and magnetic order. The moduli are Hill's means for a dense polycrystal at 0 K. They say how a perfect crystal gives at first, and nothing of when it yields or breaks. Our DFT code, VASP or ABINIT gives the forces and stresses, and our own scripts fit the constants to them. Outside our DFT code they also relax the atoms, and they correct VASP's stress for its cutoff."}, "notes": ["VASP strained the relaxed crystal, in MS2."], "caution": "Some of these results are doubtful; see the notes after them.", "values": {"bulk_modulus_in_GPa": 14, "shear_modulus_in_GPa": 7, "Young's_modulus_in_GPa": 18}, "structure": {"cell": {"a": 6.901}, "sites": [["Rb", "4a", 0, 0, 0], ["Br", "4b", 0.5, 0.5, 0.5]], "relaxed_in": "MS2", "starting_structure": "a measured one from the Crystallography Open Database"}, "notes_on_the_results": {"notes": ["Elastic constants in GPa (atoms relaxed under strains of about 1%): C₁₁ = 33.2, C₁₂ = 4.2, C₄₄ = 4.1.", "A polycrystal, by Hill's mean: bulk modulus 13.9 GPa, shear modulus 7.0 GPa, Young's modulus 18.0 GPa, Poisson's ratio 0.28. The crystal is so anisotropic that the mean is only a rough guide, since Reuss's and Voigt's bounds put the shear modulus between 5.8 and 8.3 GPa."]}, "run_times": {"this_calculation": ["The learned potential PET-OMat, finite-difference Hessian to precondition DFT's relaxation, 2 runs (2 atoms): 1 s each on 4 vCPUs (AMD EPYC).", "VASP, MS2 relaxation in a fixed cell for the elastic constants, 2 runs (2 atoms, 6×6×6 k-mesh, 1 step): 31 to 36 s each on 4 vCPUs (Intel Xeon).", "Together these used 4.6 vCPU-minutes."]}}